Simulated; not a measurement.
{"formula": "C12H8Cl2N2", "space_group": "P2_1/c", "property": "relaxed structure and formation energy", "method": {"name": "r²SCAN+rVV10", "program": "dft", "known_error": "On molecular and organic crystals with hydrogen in our tests, none with a Hubbard U, it put 14 formation energies 0.1 eV per atom below their measured enthalpies, and made volumes 5% too small, on average. Its competing phases and elements may have used any of our builds. Put on one zero, their energies agreed within 0.13 meV per atom in nine of ten, but about one magnetic run in fifty ended in another state."}, "notes": ["The hull is built from a list of measured and predicted phases of these elements, in the same method. Most of those were relaxed by a learned potential and then loosely by DFT, which in a few left the potential's cell as it was.", "The formation energy leaves out zero-point energy, which matters with so much hydrogen.", "The cohesive energy is relative to free atoms, and not to free molecules.", "An organic compound can lie far above the hull and still keep, since its bonds change only over high barriers.", "The groups are judged by their atoms' distances, and leave out bonds to metals.", "A label such as C1 counts that element's sites, in the structure's order.", "The formation energy is relative to graphite, H₂ molecules, N₂ molecules and Cl₂ molecules.", "Our list of phases has no other structure of this formula, so none was compared.", "In a crystal of molecules, the gap in r²SCAN+rVV10 was typically 35 to 45% narrower than by G₀W₀ in our tests."], "values": {"formation_energy_eV_per_atom": 0.038, "energy_above_hull_meV_per_atom": 391, "cohesive_energy_eV_per_atom": 5.1, "band_gap_eV": 2.02, "gap_is_direct": true, "least_direct_gap_eV": 2.02, "density_g_per_cm3": 1.6, "volume_Å3_per_atom": 10.89, "magnetic_order": "none", "covalent_groups_of_non_metals_per_formula_unit": {"C12H8Cl2N2": 1}, "dimensions_of_bonding": 0, "is_polar": false, "nearest_neighbours_Å": {"C–H": 1.08, "N–N": 1.26, "C–C": 1.38, "C–Cl": 1.74}, "neighbours": {"C1": "2 C at 1.40 Å and 1 N at 1.41 Å", "C2, C3, C4 and C6": "1 H at 1.08 Å and 2 C at 1.38 to 1.40 Å (C–C–C 118 to 121°)", "C5": "2 C at 1.38 and 1.39 Å (122° apart) and 1 Cl at 1.74 Å", "H1, H2, H3 and H4": "1 C at 1.08 Å", "N": "1 N at 1.26 Å and 1 C at 1.41 Å (N–N–C 115°)", "Cl": "1 C at 1.74 Å"}, "lowest_mixture_of_other_formulas": [{"formula": "NH4Cl", "space_group": "P-43m", "share_of_atoms": 0.5, "formation_energy_eV_per_atom": -0.706, "structure_is_from": "the Materials Project"}, {"formula": "C", "share_of_atoms": 0.5}], "energy_above_that_mixture_meV_per_atom": 391}, "measured": ["Measured at 100 K: a = 12.772 Å, b = 3.803 Å, c = 11.632 Å and β = 105.90° (Karanam and Choudhury, Crystal Growth & Design, 2013; COD 4508437). The relaxed volume is 3.8% smaller. In the measured cell, the relaxed fractional coordinates put every atom but H within 0.07 Å of its measured place, and every H within 0.19 Å. A measured place of H is often rough, above all where it was found with X-rays, which hardly see H and put it too near the atom that it is bonded to.", "Measured: volume 10.88 Å³/atom (100 K, diffraction).", "Measured: volume 11.29 Å³/atom (100 K, diffraction)."], "structure": {"cell": {"a": 12.653, "b": 3.739, "c": 11.494, "beta": 105.97}, "sites": [["C", "4e", 0.1176, 0.0143, 0.4456], ["C", "4e", 0.1392, 0.1417, 0.3402], ["C", "4e", 0.2018, 0.6349, 0.0387], ["C", "4e", 0.2451, 0.1211, 0.328], ["C", "4e", 0.3059, 0.6544, 0.0231], ["C", "4e", 0.3292, 0.5303, 0.9186], ["H", "4e", 0.0731, 0.2593, 0.2698], ["H", "4e", 0.1837, 0.7341, 0.1195], ["H", "4e", 0.2633, 0.2235, 0.2474], ["H", "4e", 0.4116, 0.5516, 0.9088], ["N", "4e", 0.0081, 0.0459, 0.4505], ["Cl", "4e", 0.4124, 0.6627, 0.6373]], "relaxed_in": "r²SCAN+rVV10", "before_relaxation": {"source": "a measured one from the Crystallography Open Database", "space_group": "P2_1/c", "cell": {"a": 12.772, "b": 3.803, "c": 11.632, "beta": 105.9}, "sites": [["C", "4e", 0.1179, 0.0152, 0.4465], ["C", "4e", 0.139, 0.141, 0.3425], ["C", "4e", 0.2012, 0.6289, 0.0388], ["C", "4e", 0.2443, 0.1231, 0.331], ["C", "4e", 0.3045, 0.6445, 0.0237], ["C", "4e", 0.3279, 0.5216, 0.9207], ["H", "4e", 0.0819, 0.2381, 0.2802], ["H", "4e", 0.187, 0.7137, 0.1099], ["H", "4e", 0.2592, 0.2111, 0.2607], ["H", "4e", 0.3996, 0.5366, 0.9121], ["N", "4e", 0.0072, 0.0435, 0.4505], ["Cl", "4e", 0.4104, 0.6783, 0.638]]}}, "notes_on_the_results": {"notes": ["DFT reaches this structure both by itself and after a learned potential has taken the relaxation's first steps. No distortion of lower symmetry was looked for, except any that an order of spins or orbitals brings, so the crystal may be unstable against one.", "The strongest bonds, judged by their lengths, form separate C₁₂H₈N₂Cl₂ groups, and the shortest contact between those is H–H at 2.39 Å. Between atoms other than H it is C–C at 3.42 Å.", "No moments survive from a start with parallel spins.", "The band gap is direct, at the zone-boundary point k = (0.5, 0.5, 0). The valence bands are as high at a point near k = (0.48, 0.43, 0.02), to within 0.01 eV. Here k is in the reciprocal axes of the conventional cell."]}, "run_times": {"relaxation_and_ground_state": ["The learned potential PET-MAD, first guess at the structure, which DFT may not use (48 atoms): 17 s on 4 vCPUs (Intel Xeon).", "r²SCAN+rVV10 single point, 2 runs (48 atoms, 18 k-points, spin-polarised): 8 to 13 s each on 16 vCPUs (AMD EPYC).", "r²SCAN+rVV10 relaxation, 5 runs (48 atoms): from 7 s (18 k-points, 2 steps) to 25 s (18 k-points, 12 steps) on 16 vCPUs (AMD EPYC), summing to 73 s.", "r²SCAN+rVV10 single point with band energies, 3 runs (48 atoms, 18 k-points): from 9 s (bands at 30 k-points) to 16 s (bands at 72 k-points) on 16 vCPUs (AMD EPYC), summing to 37 s.", "Together these used 36 vCPU-minutes."]}}